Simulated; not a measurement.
{"formula": "SrIn2As2", "space_group": "P6_3/mmc", "property": "relaxed structure and ground state", "method": {"name": "AM05", "program": "VASP 6.6.1", "in_general": "The crystal is relaxed with density functional theory in VASP, a plane-wave PAW code, using AM05, a GGA functional, with spin. DFT starts from a learned potential's guess (PET-MAD or PET-OMat) where that lies near the starting structure, and from the starting structure too where the guess goes far. A few collinear magnetic orders are tried wherever a moment survives, and the relaxation keeps the starting symmetry unless such an order lowers it. All this is at 0 K, for perfectly ordered crystals, without zero-point energy, spin–orbit coupling, a Hubbard U or long-range dispersion forces. VASP gives the energies, forces and stresses, and our own optimiser moves the atoms and the cell, with the stress corrected for the finite cutoff."}, "structure": {"cell": {"a": 4.239, "c": 18.012}, "sites": [["Sr", "2a", 0, 0, 0], ["In", "4f", "1/3", "2/3", 0.1727], ["As", "4f", "1/3", "2/3", 0.6084]], "relaxed_in": "AM05", "starting_structure": "a calculated one from the Materials Project", "before_relaxation": {"space_group": "P6_3/mmc", "cell": {"a": 4.259, "c": 18.205}, "sites": [["Sr", "2a", 0, 0, 0], ["In", "4f", "1/3", "2/3", 0.1731], ["As", "4f", "1/3", "2/3", 0.6088]]}}, "values": {"volume_Å3_per_atom": 28.03, "density_g_per_cm3": 5.53, "formation_energy_eV_per_atom": -0.598, "band_gap_eV": 0.0, "magnetic_order": "none"}, "notes_on_the_results": {"notes": ["Relaxed SrIn₂As₂: space group P6_3/mmc, 10 atoms in the primitive cell, 28.03 Å³ per atom, 5.53 g/cm³", "Neighbours: Sr has 6 As at 3.13 Å [SrAs₆ octahedron, angles 85 to 95°]. In has 3 As at 2.71 Å and 1 In at 2.78 Å [InAs₃, with angles of 103°]. As has 3 In at 2.71 Å and 3 Sr at 3.13 Å. The shortest Sr–In distance is 3.96 Å.", "Formation energy: −0.598 eV per atom, from fcc Sr (space group Fm-3m), tetragonal In (space group I4/mmm) and grey As (space group R-3m).", "Magnetism: no moments survive from a start with parallel spins.", "Band gap (AM05): none, or under 0.05 eV, as the valence and conduction bands touch or nearly do. They are at most 0.01 eV apart, and the search goes no further. The density of states at the Fermi level, averaged over about 0.1 eV, is under 0.02 per eV per atom."]}, "run_times": {"this_calculation": ["VASP, AM05 single point, 2 runs (10 atoms): 65 s (25 k-points, spin-polarised, light settings) and 98 s (98 k-points) on 16 vCPUs (AMD EPYC).", "The learned potential PET-OMat, finite-difference Hessian to precondition DFT's relaxation (10 atoms): 10 s on 4 vCPUs (Intel Xeon).", "VASP, AM05 relaxation (10 atoms, 72 k-points, 5 steps): 4.7 min on 16 vCPUs (AMD EPYC).", "VASP, AM05 single point with band energies (10 atoms, 98 k-points, bands at 259 k-points): 16 min on 16 vCPUs (AMD EPYC).", "Together these used 6.3 vCPU-hours."]}}